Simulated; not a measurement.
{"formula": "NaLiGeF6", "space_group": "P312", "property": "band gap", "method": {"name": "HSE06, without phonons or spin–orbit coupling, but for the values that name the coupling", "program": "dft"}, "structure": {"cell": {"a": 5.03, "c": 4.853}, "sites": [["Na", "1a", 0, 0, 0], ["Li", "1d", "1/3", "2/3", 0.5], ["Ge", "1f", "2/3", "1/3", 0.5], ["F", "6l", 0.3788, 0.0302, 0.2898]], "relaxed_in": "r²SCAN", "starting_structure": "a calculated one from the Alexandria database"}, "values": {"band_gap_eV": 8.89, "gap_type": "indirect", "valence_top_at": "M", "conduction_bottom_at": "Γ", "least_direct_gap_eV": 9.04, "least_direct_gap_at": "Γ", "band_gap_with_spin_orbit_eV": 8.89}, "ground_state": {"method": "r²SCAN", "program": "dft", "energy_above_hull_meV_per_atom": 0, "band_gap_eV": 7.37, "magnetic_order": "none"}, "notes_on_the_results": {"notes": ["Spin–orbit coupling doesn't change the gap in r²SCAN on this structure, and so is taken not to change HSE06's."], "on_the_method": {"known_error": "In our tests on 19 halides to which it gave over 6 eV, HSE06 was 2 eV narrower than the measured gap on average."}}, "run_times": {"this_property": ["HSE06 single point (9 atoms, 4×4×4 k-mesh): 11 s on 16 vCPUs (Intel Xeon).", "r²SCAN+SOC single point with band energies (9 atoms, 96 k-points, with a search for the band edges over many further k-points): 13 s on 16 vCPUs (Intel Xeon).", "Together these used 6.4 vCPU-minutes.", "Of these, the runs added for a study of the band edges with spin–orbit coupling (methods run: r²SCAN+SOC) used 3.5 vCPU-minutes.", "A calculation may also rest on runs that weren't added for it."]}}